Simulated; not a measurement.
{"material": "amorphous Co₇₄P₁₈Nb₈", "nominal_atomic_percent": {"Co": 74.0, "Nb": 8.0, "P": 18.0}, "how_its_cells_were_made": "The learned potential PET-OMat-S 1.0 cooled 4 melts of about 100 atoms (starting temperature 1900 to 2100 K) at 21 to 23 K/ps, with its pressure corrected to DFT's, to 45% of their starting temperature, and then to 300 K in a few ps. VASP, in r²SCAN at one k-point, with collinear spin from a ferromagnetic start, then relaxed each glass's atoms and volume at 0 K. So fast a quench leaves more disorder than a real glass has, and the composition may really crystallise or unmix.", "cell": "Number 2 of 4. One cell's values scatter about the glass's.", "atoms_in_the_cell": {"Co": 74, "Nb": 8, "P": 18}, "structure": {"method": "A learned potential's quench, relaxed in r²SCAN by VASP.", "cubic_cell_side_angstrom": 10.443, "positions_angstrom": {"Co": [[3.71, 10.15, 2.58], [3.81, 7.69, 1.7], [5.4, 8.41, 10.38], [1.9, 10.11, 9.43], [1.33, 10.39, 1.74], [10.11, 4.71, 7.51], [8.43, 4.82, 1.01], [2.22, 2.99, 0.8], [8.49, 6.25, 2.97], [1.51, 2.97, 7.23], [1.89, 5.84, 7.94], [3.31, 7.49, 9.5], [0.18, 5.87, 1.49], [3.51, 4.23, 6.46], [2.78, 8.46, 7.4], [2.36, 5.65, 0.27], [10.05, 8.22, 2.53], [3.75, 1.9, 7.81], [5.34, 3.2, 3.35], [6.08, 0.39, 0.48], [9.68, 0.03, 6.13], [9.26, 2.0, 4.29], [3.17, 2.15, 2.7], [1.92, 8.56, 3.31], [7.33, 9.08, 6.51], [1.09, 8.69, 5.56], [8.98, 9.46, 8.41], [1.82, 4.34, 2.74], [1.97, 0.41, 6.68], [9.38, 7.34, 0.23], [9.53, 7.23, 7.41], [10.16, 9.63, 10.43], [6.28, 4.98, 2.0], [5.87, 0.98, 6.8], [8.08, 1.23, 7.64], [5.61, 5.24, 8.05], [7.64, 3.71, 3.32], [4.26, 10.1, 8.81], [0.68, 2.05, 2.76], [0.92, 3.84, 9.42], [6.59, 10.02, 8.7], [9.88, 4.23, 3.17], [9.49, 2.69, 6.58], [6.48, 4.48, 10.06], [9.43, 7.84, 5.11], [6.13, 9.45, 2.33], [10.37, 10.12, 3.89], [4.1, 5.45, 2.74], [7.07, 1.3, 3.34], [8.0, 9.36, 4.06], [7.55, 3.99, 7.46], [7.03, 2.82, 5.41], [0.39, 6.34, 3.88], [4.45, 3.68, 1.07], [8.33, 0.89, 9.96], [0.87, 4.02, 5.15], [1.44, 8.1, 0.85], [6.69, 2.65, 1.17], [0.85, 7.8, 9.06], [5.64, 10.14, 4.65], [5.37, 7.87, 8.02], [6.07, 7.04, 3.04], [7.17, 6.54, 6.86], [4.77, 5.96, 0.23], [3.72, 1.23, 0.24], [5.29, 7.68, 5.54], [3.35, 9.32, 5.16], [2.02, 0.48, 4.11], [7.0, 6.72, 0.49], [7.71, 9.1, 0.12], [0.27, 1.51, 0.25], [8.89, 2.5, 1.71], [8.23, 5.76, 9.0], [10.42, 1.16, 8.34]], "Nb": [[6.0, 2.18, 9.16], [8.88, 0.15, 1.93], [3.94, 1.67, 5.28], [2.84, 6.47, 4.97], [5.68, 5.1, 5.06], [8.89, 3.26, 9.47], [8.78, 5.05, 5.34], [3.6, 4.07, 9.09]], "P": [[0.6, 9.41, 7.65], [4.51, 8.39, 3.61], [5.15, 1.28, 2.27], [5.41, 3.21, 6.92], [7.85, 8.15, 2.03], [10.43, 5.81, 9.45], [3.94, 6.39, 7.2], [7.46, 7.81, 8.76], [3.36, 9.43, 0.47], [7.62, 0.67, 5.39], [0.18, 3.68, 1.09], [0.78, 1.74, 5.38], [4.81, 9.58, 6.73], [0.58, 6.22, 6.06], [7.33, 7.19, 4.81], [3.37, 3.94, 4.24], [2.06, 1.87, 9.19], [2.08, 6.53, 2.41]]}}, "density": {"method": "The volume that VASP's r²SCAN gave after the learned potential's quench.", "known_error": "Against 31 measured amorphous metals it was 3% high on average, and its root-mean-square error in a change was 9%.", "g_per_cm3": 8.25}}